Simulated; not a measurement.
{"formula": "La6CoCu2", "space_group": "P2_1/c", "property": "orbital make-up of the electronic states", "method": {"name": "r²SCAN, with Löwdin's projections of the states", "program": "our DFT code", "known_error": "In our tests on 61 crystals, our DFT code and VASP agreed within 0.05 eV on a centre and 1 point on a share nine times in ten, but another choice of orbitals often changes a share by 10 to 60% of itself, and typically moves a centre by 0.1 eV, or by 0.3 for an early metal's d and 0.7 for a metal's p."}, "notes": ["Our DFT code projects the states on free atoms' orbitals, made orthogonal by Löwdin's method, and our own script averages over energy, so counts and shares are approximate.", "A shell's centre is the mean energy of the middle 80% of its filled states, over all its element's atoms, and its marks are the means around their 10% and 90% points. Its count includes its share of the bonds, so a formally empty shell has one too.", "Energies are from the Fermi level, and states are counted down to −12 eV, or −17 for La 5d. A shell may have gaps between its marks, so its centre is a mean and needn't be a level. Weight in a distant band can pull a mark far out, and the centre too.", "Densities of states are of both spins, and are converged to about 5%, except beside narrow peaks and in dips. Those at the Fermi level are averaged over about 0.1 eV, so beside a steep edge they take in its tail.", "The rest of the states lies in shells that aren't named, such as most elements' outer s, or in no orbital, as between the atoms. Most metals' empty p shells aren't projected on, so their neighbours' counts and shares take in part of that weight.", "The d shell of La is wide enough to take in part of the neighbours' states, so its weight in the filled states and at the Fermi level can be too high.", "The f shell of La is empty in the free atom, so its count is mixed in from other states, and its weight in the filled states and at the Fermi level depends much on the projection.", "The remaining notes are on the crystal's structure and ground state.", "r²SCAN puts the magnetic metals Cr, Fe and Co too low in energy beside many of their compounds, so one that has been made can seem unstable, most of all where that element is among its competing phases."], "values": {"filled_shells": {"La 5d": {"electrons_per_atom": 2.3, "centre_eV": -1.36, "lower_mark_eV": -3.2, "upper_mark_eV": -0.2}, "La 4f": {"electrons_per_atom": 0.1, "centre_eV": -1.28, "lower_mark_eV": -3.0, "upper_mark_eV": -0.1}, "Co 3d": {"electrons_per_atom": 7.9, "centre_eV": -1.97, "lower_mark_eV": -2.3, "upper_mark_eV": -1.3}, "Cu 3d": {"electrons_per_atom": 9.6, "centre_eV": -3.26, "lower_mark_eV": -3.4, "upper_mark_eV": -3.1}}, "states_at_the_fermi_level_per_eV_per_atom": 0.95, "mean_states_per_eV_per_atom_in_ranges_from_the_fermi_level": {"−1.5 to 0 eV": 0.9, "−0.3 to 0 eV": 1.11, "0 to 0.3 eV": 0.92, "0 to 1.5 eV": 1.42}, "shares_at_the_fermi_level_percent": {"La 5d": 71, "La 4f": 7, "Co 3d": 5, "Cu 3d": 2, "the rest": 15}, "states_at_the_fermi_level_per_eV_per_atom_of_its_element": {"La 5d": 1.01, "La 4f": 0.1, "Co 3d": 0.41, "Cu 3d": 0.067}}, "structure": {"cell": {"a": 6.959, "b": 7.312, "c": 12.259, "beta": 120.45}, "sites": [["La", "4e", 0.1152, 0.0419, 0.2565], ["La", "4e", 0.2469, 0.6976, 0.0717], ["La", "4e", 0.3641, 0.1952, 0.0648], ["Co", "2a", 0, 0, 0], ["Cu", "4e", 0.3177, 0.0881, 0.768]], "relaxed_in": "r²SCAN", "starting_structure": "a calculated one from the Alexandria database"}, "ground_state": {"method": "r²SCAN", "program": "our DFT code", "energy_above_hull_meV_per_atom": 61, "magnetic_order": "none"}, "notes_on_the_results": {"notes": ["Within 1.5 eV of the Fermi level the density of states, per eV and atom and averaged over about 0.1 eV, is highest (1.65) at +1.25 eV. Within 1.5 eV of the Fermi level it is lowest (0.68) at −1.00 eV."]}, "run_times": {"this_property": ["Our DFT code, r²SCAN single point with density of states (18 atoms, 100 k-points, 630-point k-mesh for the density of states): 2.5 min on 16 vCPUs (Intel Xeon)."]}}